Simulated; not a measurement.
{"subject": "Segregation of P in place of Si to the coincidence interface of Si-terminated CoSi2(111) with N-terminated WC-type TaN(0001)", "series": ["Guests in place of Si at the coincidence interface of Si-terminated CoSi2(111) with N-terminated WC-type TaN(0001), in which the guest changes", "P in place of Si at the interfaces of CoSi2 (fluorite), in which the other material or the faces that meet changes"], "method": "Plane-wave PAW r²SCAN, at a cutoff of 510 eV, with no spin–orbit coupling, zero-point energy or entropy. The periodic cell has 189 sites and one guest for every 0.86 nm² of the interface, 9.9 Å from its images. Its size is fixed, and its second interface, whose atoms are held, is 15.2 Å away across the CoSi2. The learned potential PET-MAD proposed forms at the interface from 83 starts. r²SCAN relaxed 7 of those forms, mostly the likeliest to be lowest. The perfect crystal, in a cell of 96 sites, was searched likewise. Throughout, the perfect crystal included, the guest replaces one Si atom. It may prefer another sort of site, which isn't compared here. A guest beside a vacancy wasn't tried, and a large one may lie lower there. Nor was it tried on the sites of the TaN or inside that, where it may lie lower. Relaxations ran to 0.015 eV/Å, looser than the program's default, on 4 k-points with a Gaussian smearing of 0.25 eV. Each energy is a single point on 28 k-points, at a smearing of 0.15 eV, with a search for lower electronic states, extrapolated to no smearing. In those the program solves a few k-points and interpolates to the rest, which isn't its default, and the search's trials take a coarser mesh. The other cells' meshes are about as dense. The other methods are such single points on r²SCAN's lowest structures, scaled to their own volume of CoSi2: PBEsol (480 eV, lengths × 0.9993) and RPBE (480 eV, lengths × 1.0144). Neighbours are an element's atoms up to 1.25 times as far as its nearest. A segregation energy is a form's energy less that of the guest's lowest form in the perfect crystal, so a negative one means that the interface binds it. Whether the guest would dissolve or precipitate isn't tested.", "known_errors": "In our tests on 6 cases at interfaces, twice the area moved the lowest segregation energy by 0.04 eV on average (8% of the mean size, and at most 0.11 eV), and the change in the work of separation by 0.07 eV on average (8% of the mean size, and at most 0.18 eV). Harder searches on other potentials found a form over 0.05 eV lower, in the bulk or at the interface, in none of 20 random cases, and on the faces in 4 of 20. None of those tests had a compound wire or SiO2. ", "lab_check": "Too few measurements could be compared to pass or fail our segregation energies at interfaces. Against the only one, a loosely measured enthalpy at Al's interface with Al₂O₃, r²SCAN bound the guest too weakly, by 57% of the measured size.", "clean_interface": {"method": "r²SCAN", "surface_cells_of_wire_and_partner": [7, 12], "angle_between_their_shortest_lattice_vectors_deg": 10.9, "wire_strain_percent": 0, "partner_principal_strains_percent": [-2.2, -2.2], "wire_thickness_A": 15.2, "partner_thickness_A": 9.9, "wire_atoms_in_a_full_layer": 21, "wire_atoms_added_at_the_interface": 0, "wires_outer_layers": [{"atoms": 21, "spacing_from_the_partners_first_layer_A": 2.14}], "pairs_across_the_interface": {"Co-N": {"shortest_A": 2.03, "within_2.36_A": {"pairs_per_nm2": 7.0, "mean_A": 2.12}}, "Co-Ta": {"shortest_A": 3.08, "within_3.55_A": {"pairs_per_nm2": 3.5, "mean_A": 3.29}}, "Si-N": {"shortest_A": 1.7, "within_2.18_A": {"pairs_per_nm2": 14.0, "mean_A": 1.8}}, "Si-Ta": {"shortest_A": 2.53, "within_3.37_A": {"pairs_per_nm2": 12.8, "mean_A": 3.0}}}, "a_layer_of_the_wire": "It has 3 planes, over which its values are means. The outermost plane is 1.38 Å from the partner's first layer.", "work_of_parting_one_layer_within_the_wire_J_m2": 3.07, "found_by": "learned potentials' searches over translations and the number of the wire's formula units, with the lowest forms relaxed in r²SCAN. The orientation and termination were chosen, and the interface was kept sharp."}, "in_the_perfect_crystal": [{"form": "in place of Si", "r²SCAN": {"site_without_the_guest": {"neighbours": "4 Co at a mean 2.30 Å and 6 Si at a mean 2.66 Å", "Voronoi_volume_A3": 13.5}, "guest_to_neighbours_A": {"Co": [2.23, 2.23, 2.24, 2.24], "Si": [2.69, 2.69, 2.69, 2.7, 2.7, 2.7]}, "guest_Voronoi_volume_A3": 13.3, "largest_move_of_the_host_A": 0.07, "guest_Bader_charge_e": -0.36}}], "at_the_interface": [{"form": "in place of Si, 2.0 Å from the plane", "such_places_per_nm2": 1.17, "r²SCAN": {"site_without_the_guest": {"neighbours": "4 Co at a mean 2.29 Å, 5 Si at a mean 2.69 Å and 3 N at a mean 3.25 Å", "Voronoi_volume_A3": 13.3}, "guest_to_neighbours_A": {"Co": [2.15, 2.24, 2.25, 2.31], "Si": [2.52, 2.66, 2.72, 2.86, 2.94]}, "guest_Voronoi_volume_A3": 13.1, "largest_move_of_the_host_A": 0.08, "guest_Bader_charge_e": -0.43, "segregation_energy_eV": -0.24}}, {"form": "in place of Si, 2.3 Å from the plane", "such_places_per_nm2": 1.17, "r²SCAN": {"site_without_the_guest": {"neighbours": "4 Co at a mean 2.26 Å and 6 Si at a mean 2.70 Å", "Voronoi_volume_A3": 13.2}, "guest_to_neighbours_A": {"Co": [2.19, 2.21, 2.22, 2.22], "Si": [2.53, 2.61, 2.66, 2.74, 2.75, 3.04]}, "guest_Voronoi_volume_A3": 12.9, "largest_move_of_the_host_A": 0.06, "guest_Bader_charge_e": -0.35, "segregation_energy_eV": -0.08}}, {"form": "in place of Si, 0.9 Å from the plane", "such_places_per_nm2": 1.17, "r²SCAN": {"site_without_the_guest": {"neighbours": "1 N at a mean 1.71 Å and 3 Co at a mean 2.29 Å", "Voronoi_volume_A3": 11.7}, "guest_to_neighbours_A": {"N": [1.66], "Co": [2.19, 2.2, 2.25]}, "guest_Voronoi_volume_A3": 11.3, "largest_move_of_the_host_A": 0.1, "guest_Bader_charge_e": 0.55, "segregation_energy_eV": -0.07}}, {"form": "in place of Si, 2.1 Å from the plane", "such_places_per_nm2": 1.17, "r²SCAN": {"site_without_the_guest": {"neighbours": "4 Co at a mean 2.29 Å, 5 Si at a mean 2.57 Å and 2 N at a mean 3.20 Å", "Voronoi_volume_A3": 12.5}, "guest_to_neighbours_A": {"Co": [2.19, 2.2, 2.21, 2.22], "Si": [2.44, 2.57, 2.6, 2.67, 2.75], "N": [3.01, 3.37]}, "guest_Voronoi_volume_A3": 12.2, "largest_move_of_the_host_A": 0.19, "guest_Bader_charge_e": -0.45, "segregation_energy_eV": 0.02}}, {"form": "in place of Si, 2.1 Å from the plane (the roomiest site)", "such_places_per_nm2": 1.17, "r²SCAN": {"site_without_the_guest": {"neighbours": "4 Co at a mean 2.36 Å, 6 Si at a mean 2.74 Å and 3 N at a mean 3.32 Å", "Voronoi_volume_A3": 13.8}, "guest_to_neighbours_A": {"Co": [2.25, 2.27, 2.27, 2.37], "Si": [2.59, 2.62, 2.72, 2.81, 2.83, 3.12], "N": [2.92, 3.38, 3.59]}, "guest_Voronoi_volume_A3": 13.6, "largest_move_of_the_host_A": 0.11, "guest_Bader_charge_e": -0.43, "segregation_energy_eV": 0.05}}, {"form": "in place of Si, 2.3 Å from the plane", "such_places_per_nm2": 1.17, "r²SCAN": {"site_without_the_guest": {"neighbours": "4 Co at a mean 2.32 Å, 6 Si at a mean 2.66 Å and 1 N at a mean 3.02 Å", "Voronoi_volume_A3": 13.2}, "guest_to_neighbours_A": {"Co": [2.22, 2.23, 2.25, 2.27], "Si": [2.51, 2.6, 2.72, 2.74, 2.79, 2.86], "N": [3.03]}, "guest_Voronoi_volume_A3": 12.9, "largest_move_of_the_host_A": 0.12, "guest_Bader_charge_e": -0.38, "segregation_energy_eV": 0.1}}, {"form": "in place of Si, 0.8 Å from the plane (the tightest site)", "such_places_per_nm2": 1.17, "r²SCAN": {"site_without_the_guest": {"neighbours": "3 N at a mean 1.81 Å and 2 Co at a mean 2.28 Å", "Voronoi_volume_A3": 9.5}, "guest_off_that_site_A": 1.18, "guest_to_neighbours_A": {"N": [1.66], "Co": [2.18, 2.19, 2.23]}, "guest_Voronoi_volume_A3": 10.8, "largest_move_of_the_host_A": 0.78, "guest_Bader_charge_e": 0.46, "segregation_energy_eV": 0.19}}], "lowest_form": {"segregation_energy_eV": {"r²SCAN": -0.24, "PBEsol": -0.19, "RPBE": -0.24}, "agreement": "The methods agree on the sign. In r²SCAN, PBEsol and RPBE the interface binds the guest. They span 0.05 eV, or 21% of the largest."}, "cohesion": {"method": "The cell is parted between its two materials by 13 Å of vacuum, with a dipole correction, and relaxed. The change in the work of separation is the guest's energy on the faces less that in its lowest form at the interface (Rice and Wang's measure), so a positive one strengthens it and a negative one embrittles it. This is ideal brittle parting, with no plasticity, and it matters only as far as the guest gathers there. r²SCAN relaxed 3 of the potential's forms on the faces. The two materials stay joined at the cell's second interface.", "lab_check": "This sort missed its lab check, of the sign of a guest's effect on adhesion. With the guest in the lowest form that counted on either face, r²SCAN (in some cases r²SCAN+rVV10) had the right sign in 12 of 13 cases where it lowers a measured adhesion, and in 6 of 11 where it raises one (3 of 11 before we found values on oxides' faces unsound, and stopped counting them). With the guest kept on the wire's face those were 9 of 13 and 9 of 11. Most of the measurements are loose, and a bare face can be far more reactive than a real one.", "doubts": ["Some of these results are doubtful; see the notes after them."], "with_the_guest_on_the_face_of_the_wire": {"form": "in place of Si, in the outermost plane of the face of CoSi2", "r²SCAN": {"site_without_the_guest": {"neighbours": "3 Co at a mean 2.27 Å and 3 Si at a mean 2.59 Å"}, "guest_to_neighbours_A": {"Co": [2.22, 2.22, 2.22], "Si": [2.62, 2.62, 2.62]}, "largest_move_of_the_host_A": 0.06, "guest_Bader_charge_e": -0.36, "change_in_work_function_eV": 0.01, "segregation_energy_eV": -0.88}, "change_in_work_of_separation_eV_per_guest": {"r²SCAN": -0.64, "PBEsol": -0.6, "RPBE": -0.61}, "at_this_coverage": {"r²SCAN": {"J_m2": -0.12, "percent_of_the_clean_work": -3.8}}, "agreement": "The methods agree on the sign. In r²SCAN, PBEsol and RPBE it lowers the work of this parting, which may not be the easiest. They span 0.04 eV, or 6% of the largest."}, "with_the_guest_on_the_face_of_the_other_material": "No form there counted, so there's no value, though that parting may be the easier one.", "notes_on_the_results": {"doubts": ["The clean CoSi2 parts more easily within itself, so this isn't where the joint would break, and its own atoms may also gain by staying on the other face.", "So its faces are metastable, and the value of a guest that disturbs them is unsure by up to about 1.6 eV."]}}, "structure": {"about": "The lowest form at the interface, relaxed in r²SCAN, in Å, from the guest outwards. The interface is normal to z.", "cell": [[9.396, 3.255, 0.0], [-7.517, 6.51, 0.0], [-0.775, 0.227, 25.058]], "atoms": "P 0.00 0.00 0.00; Co -0.14 2.15 0.11; Co -1.94 -0.89 0.67; Co -0.02 0.41 -2.21; Co 1.94 -0.80 0.97; Si 1.88 -0.71 -1.53; Si -1.96 -0.72 -1.65; Si 1.48 1.50 1.71; Si -2.21 1.45 1.08; Si -0.42 -2.27 1.82; N 0.21 0.99 2.86; Si 1.58 -2.86 -0.09; Si -0.03 2.67 -2.00; N 1.00 -1.75 2.67; N -1.66 -1.27 2.67; Si -2.01 -2.94 -0.29; Si -0.03 -1.74 -3.21; Si 3.71 0.33 -0.07; Si -3.85 0.14 -0.12; N 2.77 0.40 2.71; Si 1.78 3.48 -0.21; Si 1.86 1.46 -3.23; Si -1.88 1.43 -3.28; Si -1.98 3.53 -0.43; N -2.60 1.49 2.76; Co 1.82 -2.85 -2.34; Ta -0.16 -0.65 4.09; Co -1.92 -2.83 -2.51; Co -0.37 -4.18 0.67; Si -0.27 4.12 1.18; Si -0.10 -4.00 -1.67; Co 3.69 0.40 -2.36; Si 3.77 -2.16 1.09; N 2.00 2.95 2.75; Co -3.83 0.43 -2.36; Si -3.82 -1.94 1.48; Co -3.98 2.41 -0.06; N -0.74 3.69 2.77; Ta -1.08 2.05 4.06; Si -0.02 0.41 -4.69; N -0.73 -3.85 2.67; Ta 1.72 1.47 4.21; Co 1.90 3.65 -2.50; Co -1.87 3.71 -2.70; Ta 2.62 -1.24 4.02; Ta -2.97 -0.17 4.01; Si -3.70 2.66 -2.16; Si 3.69 -1.69 -3.30; Si -3.82 -1.75 -3.21; N -4.56 -0.80 2.65; N 3.90 -2.36 2.78; Ta -2.06 -2.87 4.03; Ta 0.81 -3.42 4.07; N 0.14 0.94 5.60; Co 5.63 -0.85 0.57; Co -0.01 -1.73 -5.50; Si 1.85 -2.83 -4.74; Co -5.74 -0.67 0.88; Ta 0.83 4.22 4.02; Si -1.90 -2.83 -4.81; Si 5.59 -0.71 -1.74; N 1.09 -1.77 5.54; N -1.73 -1.23 5.52; Si -5.71 -0.72 -1.59; Co 1.83 1.49 -5.51; Si 3.72 0.41 -4.74; Si -5.72 1.58 1.15; Co -1.89 1.47 -5.56; Si -3.79 0.42 -4.75; Ta 4.48 0.89 4.03; Ta -3.91 2.54 4.04; N -2.66 1.47 5.52; N 2.97 0.36 5.56; N 5.78 -0.08 2.61; Si 1.87 3.69 -4.81; Si -1.87 3.69 -4.94; N -5.48 1.98 2.79; Si -1.90 -0.69 -6.29; Si 1.86 -0.66 -6.32; N -0.77 3.66 5.51; N 2.05 3.12 5.56; Si -5.69 1.50 -3.30; N -0.77 -3.94 5.51; Si -0.01 2.59 -6.37; Co -3.81 -1.75 -5.50; Co 3.72 -1.76 -5.57; Ta 5.48 -1.75 4.01; Ta -0.16 -0.69 6.99; Ta -5.79 0.33 4.03; N 3.91 -2.33 5.50; N -4.55 -0.71 5.51; Ta -1.11 2.02 6.98; Ta 1.72 1.47 7.02; Si 0.00 -3.88 -6.37; Ta 2.66 -1.25 6.96; Ta -2.98 -0.15 6.96; Si 3.71 2.59 -6.27; Ta -2.04 -2.86 6.93; Ta 0.78 -3.41 6.96; Si -3.76 2.58 -6.40; N 5.78 -0.15 5.50; Si 0.02 -1.74 -7.83; N -5.48 1.99 5.52; Co -5.64 1.54 -5.57; Ta 0.78 4.19 6.94; Si 1.83 1.51 -7.82; Si -1.85 1.53 -7.85; Ta 4.54 0.93 6.97; Ta -3.92 2.55 6.97; Si 7.55 -1.71 -3.34; Si 5.61 -0.66 -6.32; N 0.15 0.95 8.44; N -1.72 -1.22 8.39; N 1.09 -1.79 8.40; Co -1.86 -0.69 -8.59; Si -3.78 -1.80 -7.78; Co 1.89 -0.66 -8.62; Si 3.74 -1.78 -7.86; N 2.99 0.38 8.41; N -2.67 1.49 8.43; Ta 5.47 -1.78 6.94; Ta -5.79 0.38 6.98; Co 0.00 2.63 -8.70; N -0.80 3.65 8.38; N 2.04 3.09 8.40; N -0.78 -3.95 8.35; Si 0.01 0.45 -9.38; Co -0.01 -3.87 -8.72; N 3.91 -2.34 8.39; Co 7.53 -1.73 -5.63; N -4.54 -0.71 8.42; Co 3.70 2.59 -8.55; Si -3.79 0.34 -9.03; Si -5.68 1.56 -7.86; Co -3.75 2.58 -8.79; Ta -0.11 -0.67 9.91; Si -1.93 -2.84 -9.44; Si 1.85 -2.77 -9.50; Si 3.75 0.46 -9.39; Ta 1.74 1.44 9.91; N 5.79 -0.16 8.37; Ta -1.09 2.06 9.92; N -5.50 2.01 8.42; Ta 2.66 -1.25 9.83; Co 5.60 -0.68 -8.62; Si 1.88 3.72 -9.46; Ta -2.97 -0.15 9.90; Si -1.84 3.70 -9.50; Ta -2.02 -2.84 9.79; Ta 0.75 -3.41 9.89; Ta 0.79 4.16 9.80; Ta 4.57 0.88 9.91; Ta -3.96 2.56 9.91; Si -1.84 -0.62 -10.85; Si 7.52 -1.72 -7.90; Si 1.95 -0.52 -10.86; N -1.67 -1.25 11.13; Si 0.05 2.72 -11.01; N 0.15 0.99 11.31; Ta 5.44 -1.77 9.85; N 1.16 -1.79 11.24; Ta -5.81 0.34 9.91; N -2.68 1.49 11.17; Co 0.10 0.47 -11.65; Si -0.04 -3.83 -11.02; N 3.00 0.30 11.28; Co -3.69 0.69 -11.14; N -0.87 -3.99 11.07; N -0.80 3.76 11.18; N 1.92 3.08 11.26; Si -3.77 2.94 -11.03; N -4.52 -0.73 11.16; N 3.90 -2.29 11.26; Si 5.52 -0.67 -10.83; Si -5.60 -0.62 -10.83; Co 1.77 -2.56 -11.88; Co -2.15 -2.90 -11.76; Co 3.81 0.50 -11.79; Si -1.89 1.53 -12.20; Si -0.27 -1.65 -12.35; Co 2.07 3.76 -11.75; N -5.55 1.95 11.17; Si 1.19 1.87 12.49; N 5.94 -0.15 11.23; Si 2.82 -1.32 12.34; Si -3.76 -1.33 -12.24; Co 5.63 -2.68 -11.94; Si -5.40 1.63 -12.28; Si 7.15 -1.26 12.05"}, "run_times": ["relaxations with the learned potential PET-MAD, which propose the guest's sites, 3 runs (96 to 189 atoms): 45 to 948 s each on 16 vCPUs (AMD EPYC).", "r²SCAN relaxation, 12 runs (96 to 189 atoms): 68 to 1,422 s each on 8 vCPUs (AMD EPYC, AMD EPYC 9755, Intel Xeon).", "r²SCAN single point, with a search for lower electronic states, in the DFT code, 2 runs (96 atoms): 477 to 519 s each on 8 vCPUs (AMD EPYC).", "PBEsol stresses of the perfect crystal, for its lattice, in the DFT code (3 atoms): 6 s on 16 vCPUs (AMD EPYC).", "PBEsol single point, with a search for lower electronic states, in the DFT code, 2 runs (96 atoms): 275 to 788 s each on 8 vCPUs (AMD EPYC, Intel Xeon).", "RPBE stresses of the perfect crystal, for its lattice, in the DFT code (3 atoms): 6 s on 16 vCPUs (AMD EPYC).", "RPBE single point, with a search for lower electronic states, in the DFT code, 2 runs (96 atoms): 225 to 495 s each on 8 vCPUs (AMD EPYC, Intel Xeon).", "r²SCAN single point, with a search for lower electronic states, in the DFT code (189 atoms): 3,521 s on 16 vCPUs (Intel Xeon).", "r²SCAN single point, with a search for lower electronic states, in the DFT code, 9 runs (189 atoms): 79 to 309 s each on one H100.", "PBEsol single point, with a search for lower electronic states, in the DFT code, 3 runs (189 atoms): 27 to 86 s each on one H100.", "PBEsol single point, with a search for lower electronic states, in the DFT code, 2 runs (189 atoms): 30 to 63 s each on one H200.", "RPBE single point, with a search for lower electronic states, in the DFT code, 3 runs (189 atoms): 30 to 106 s each on one H100.", "RPBE single point, with a search for lower electronic states, in the DFT code, 2 runs (189 atoms): 41 to 115 s each on one H200.", "r²SCAN relaxation (189 atoms): 17 s on one H200.", "r²SCAN relaxation, 4 runs (189 atoms): 16 to 33 s each on one H100.", "r²SCAN single point, with a search for lower electronic states, in the DFT code (189 atoms): 285 s on one H200."]}